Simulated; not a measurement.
{"material": "Fd-3m ScNi₂(100) on Fm-3m TaN(100)", "family": "joints between two conductors", "design": {"substrate": "TaN Fm-3m", "film": "ScNi2", "fit": 1}, "method": "One abrupt interface between two stoichiometric slabs in vacuum, at 0 K, with the film strained to the substrate. Indices are on the axes of each space group's standard setting. Each crystal was relaxed beforehand in r²SCAN+rVV10 in VASP. The learned potential PET-MAD ranked its faces and endings, and with D3 chose the arrangement, and but for magnetic metals and some other magnets set the film's thinning and inner displacements and each slab's far face, which DFT holds as they are. r²SCAN+rVV10 in our DFT code (PAW, 480 eV, dipole correction) relaxed up to 6 Å on each side of the interface, and the same atoms of each slab alone, for up to three pairs of endings. The values are those of the pair with the highest work of separation less the cost of its two cuts, which is the potential's less what the bare slabs gain in DFT.", "check_against_measurements": {"summary": "The works were compared with published values for 30 pairs. The 6 pairs of solid elements, whose values rest on estimated surface energies, were 0.27 J/m² off (root mean square), but the 24 of a metal on a carbide, nitride or boride, mostly measured as liquid drops and then raised by 28% (the median by which the solid metals' calculated surface energies exceed their liquids' measured surface tensions), were 1.3 J/m² too high on average, and their differences hardly beat predicting none (1.15 against 1.26 J/m²). The work functions of 41 faces, nearly all of elements, were 0.31 eV off, and 0.11 eV too low on average. Works between other compounds, and the distance, are unchecked. About a fifth of the library was added after this comparison: most of its magnets, ordered alloys and semimetals, every crystal of over 24 atoms, and those with Pr, Nd or a noble gas.", "properties": {"work of separation": {"bar": "missed, with an error in a change of 1.18 J/m², against a bar of 0.45 and 1.44 for predicting no change", "least_change_taken_as_resolved": "1.45 J/m²"}, "contact potential": {"bar": "missed, with an error in a change of 0.41 eV, against a bar of 0.30 and 0.82 for predicting no change", "least_change_taken_as_resolved": "0.45 eV"}}}, "warnings": ["Nothing tests how far the two crystals would react in time, or whether this interface could be grown. Other faces, endings or oxygen contents can give very different values."], "caution": "Some of these results are doubtful; see the notes after them.", "substrate": {"formula": "TaN", "space_group": "Fm-3m", "lattice_lengths_A": [4.389, 4.389, 4.389], "face": "(100)", "cells_in_the_ending": 1, "outer_planes_before_relaxing": "TaN, TaN at 2.2 Å", "on_the_relaxed_bare_face": "each element's outermost atom lies at a depth of 0.0 Å for N and 0.4 Å for Ta", "bare_work_function_eV": 3.17}, "film": {"formula": "ScNi2", "space_group": "Fd-3m", "lattice_lengths_A": [6.838, 6.838, 6.838], "face": "(100)", "cells_in_the_ending": 1, "outer_planes_before_relaxing": "Ni, Sc at 0.9 Å, Ni₂ at 1.7 Å, Sc at 2.6 Å (the cut goes through a plane of Ni₂, and leaves it partly filled, with Ni)", "on_the_relaxed_bare_face": "each element's outermost atom lies at a depth of 0.0 Å for Ni and 0.5 Å for Sc", "note": "The lattice lengths are the unstrained crystal's, and the bare levels the strained film's.", "bare_work_function_eV": 3.87}, "fit": "2 cells of ScNi₂(100) on 5 of TaN(100), with [010] along [01-3], in 48.1 Å² and 102 atoms; the film is strained by +1.5% and +1.5% in the plane and −1.5% along its normal", "values": {"work_of_separation_J_per_m2": 3.1, "shortest_distance_across_A": 1.85, "contact_potential_eV": 0.7}, "standard_errors": {}, "definitions": {"work_of_separation_J_per_m2": "The energy to part the interface into two relaxed slabs, with the film still strained.", "shortest_distance_across_A": "The shortest distance between an atom of the substrate and one of the film.", "contact_potential_eV": "The film's work function less the substrate's, on the bare faces that join."}, "search": ["the learned potential PET-MAD, with D3's dispersion, relaxed 30 placings of 3 pairs of endings, and has a work of separation of 2.94 J/m² for this one", "TaN ends, before relaxing and in one cell of its face, in TaN, TaN at 2.2 Å", "ScNi₂ ends, before relaxing and in one cell of its face, in Ni, Sc at 0.9 Å, Ni₂ at 1.7 Å, Sc at 2.6 Å (the cut goes through a plane of Ni₂, and leaves it partly filled, with Ni)"], "other_endings": ["in the same DFT with ScNi₂ ending in Ni₂, Sc at 0.9 Å, Ni₂ at 1.7 Å, Sc at 2.6 Å, which ranks 0.15 J/m² behind: contact potential +1.13 eV and work of separation 2.74 J/m², with a bare work function of 4.30 eV for ScNi₂ and Ni–N nearest across (its joined cell's furthest atom, of Sc, moved 0.74 Å)", "in the same DFT with ScNi₂ ending in Sc, Ni₂ at 0.9 Å, Sc at 1.7 Å, Ni₂ at 2.6 Å, which ranks 0.28 J/m² behind: contact potential +0.21 eV and work of separation 2.63 J/m², with a bare work function of 3.38 eV for ScNi₂ and Ni–N nearest across (its joined cell's furthest atom, of Sc, moved 1.10 Å)"], "bonding": "shortest distance across 1.85 Å (Ni–N, the film's atom first); contacts within 1.17 times their covalent radii and 0.7 Å of both atoms' shortest: Ni–N 6.2 per nm² at 1.85–1.96 Å, Sc–N 4.2 per nm² at 2.16–2.22 Å, Ni–Ta 4.2 per nm² at 2.49–3.24 Å, Sc–Ta 2.1 per nm² at 2.79 Å", "structure": {"cell_A": [[3.103, 6.206, 0.0], [-6.206, 3.103, 0.0], [0.0, 0.0, 38.4]], "symbols": "Ta N Ta N Ta N Ta N Ta N Ta N Ta N Ta N Ta N Ta N Ta N Ta N Ta N Ta N Ta N Ta N Ta N Ta N Ta N Ta N Ta N Ta N Ta N Ta N Ta N Ta N Ta N Ta N Ta N Ta N Ni Sc Ni Ni Sc Ni Ni Sc Ni Ni Sc Ni Ni Sc Ni Ni Sc Ni Ni Sc Ni Ni Sc Ni Ni Sc Ni Ni Sc Ni Ni Sc Ni Ni Sc Ni Ni Sc Ni Ni Sc Ni", "substrate_atoms": 60, "positions_from_the_learned_potential_A": [[-1.83, 4.55, 7.51], [-3.38, 3.0, 7.15], [-3.34, 3.02, 9.44], [-1.79, 4.58, 9.69], [-1.84, 4.57, 11.9], [-3.4, 3.01, 11.69], [-3.29, 3.12, 13.9], [-1.73, 4.62, 14.24], [-1.64, 4.47, 16.49], [-3.39, 3.06, 16.23], [-3.11, 3.01, 18.5], [-1.93, 4.76, 18.61], [-1.83, 7.65, 7.51], [-3.38, 6.11, 7.15], [-3.34, 6.13, 9.44], [-1.79, 7.68, 9.69], [-1.84, 7.67, 11.9], [-3.4, 6.11, 11.69], [-3.32, 6.07, 13.89], [-1.78, 7.72, 14.12], [-1.89, 7.69, 16.28], [-3.26, 6.07, 16.23], [-3.69, 6.42, 18.52], [-1.78, 7.68, 18.3], [-4.93, 4.55, 7.51], [2.83, 6.11, 7.15], [2.87, 6.13, 9.44], [-4.89, 4.58, 9.69], [-4.95, 4.57, 11.9], [2.8, 6.11, 11.69], [2.77, 6.14, 13.89], [-4.95, 4.57, 14.12], [-4.88, 4.67, 16.3], [2.85, 6.19, 16.13], [2.77, 6.1, 18.34], [-4.99, 4.66, 18.33], [1.27, 4.55, 7.51], [-0.28, 3.0, 7.15], [-0.24, 3.02, 9.44], [1.31, 4.58, 9.69], [1.26, 4.57, 11.9], [-0.3, 3.01, 11.69], [-0.27, 3.05, 13.88], [1.33, 4.52, 14.18], [1.26, 4.55, 16.37], [-0.21, 2.98, 16.02], [-0.23, 3.27, 19.16], [1.35, 4.91, 19.46], [-1.83, 1.45, 7.51], [-0.28, 6.11, 7.15], [-0.24, 6.13, 9.44], [-1.79, 1.48, 9.69], [-1.84, 1.46, 11.9], [-0.3, 6.11, 11.69], [-0.18, 6.12, 13.9], [-1.82, 1.53, 14.2], [-1.79, 1.54, 16.43], [-0.26, 6.21, 16.16], [-0.19, 6.04, 18.4], [-1.67, 1.52, 18.62], [-4.54, 5.13, 31.25], [-4.61, 2.52, 30.79], [-3.39, 6.77, 29.96], [2.02, 6.06, 29.97], [0.79, 1.74, 29.07], [-2.62, 8.36, 28.33], [-3.39, 2.93, 28.32], [-1.49, 0.98, 27.46], [-4.95, 3.69, 26.62], [-1.08, 7.59, 26.62], [2.42, 4.86, 25.79], [-4.17, 5.26, 24.93], [-0.31, 1.35, 24.95], [-4.59, 2.63, 24.12], [-3.38, 6.82, 23.23], [1.91, 5.98, 23.28], [-5.25, 4.95, 22.38], [-2.62, 8.58, 21.75], [-3.36, 2.91, 21.6], [-1.64, 0.96, 20.78], [-1.36, 7.62, 20.11], [0.11, 6.68, 31.25], [0.04, 4.07, 30.79], [-1.84, 2.12, 29.96], [-2.63, 4.51, 29.97], [-0.76, 6.39, 29.07], [-1.06, 3.71, 28.33], [1.27, 4.48, 28.32], [-3.04, 5.63, 27.46], [-0.29, 5.24, 26.62], [0.48, 2.94, 26.62], [-2.24, 3.31, 25.79], [0.46, 6.81, 25.0], [-1.86, 6.05, 24.97], [0.13, 4.1, 24.08], [-1.87, 2.12, 23.32], [-2.52, 4.47, 23.29], [-0.71, 6.51, 22.58], [-0.92, 3.49, 21.63], [1.45, 4.39, 21.28], [-2.46, 5.19, 20.74], [-4.9, 4.08, 20.1]], "relaxed_positions_A": [[-1.83, 4.55, 7.51], [-3.38, 3.0, 7.15], [-3.34, 3.02, 9.44], [-1.79, 4.58, 9.69], [-1.84, 4.57, 11.9], [-3.4, 3.01, 11.69], [-3.05, 3.17, 13.88], [-1.56, 4.73, 14.29], [-1.49, 4.56, 16.53], [-3.17, 3.12, 16.21], [-2.94, 3.12, 18.46], [-1.74, 4.89, 18.62], [-1.83, 7.65, 7.51], [-3.38, 6.11, 7.15], [-3.34, 6.13, 9.44], [-1.79, 7.68, 9.69], [-1.84, 7.67, 11.9], [-3.4, 6.11, 11.69], [-3.08, 6.26, 13.89], [-1.55, 7.83, 14.17], [-1.69, 7.75, 16.31], [-3.09, 6.19, 16.23], [-3.52, 6.5, 18.51], [-1.65, 7.79, 18.36], [-4.93, 4.55, 7.51], [2.83, 6.11, 7.15], [2.87, 6.13, 9.44], [-4.89, 4.58, 9.69], [-4.95, 4.57, 11.9], [2.8, 6.11, 11.69], [3.09, 6.28, 13.87], [-4.66, 4.69, 14.15], [-4.69, 4.78, 16.32], [3.07, 6.28, 16.19], [2.96, 6.21, 18.39], [-4.62, 4.56, 18.28], [1.27, 4.55, 7.51], [-0.28, 3.0, 7.15], [-0.24, 3.02, 9.44], [1.31, 4.58, 9.69], [1.26, 4.57, 11.9], [-0.3, 3.01, 11.69], [-0.01, 3.18, 13.88], [1.56, 4.7, 14.25], [1.42, 4.64, 16.43], [-0.04, 3.09, 16.06], [0.01, 3.66, 19.42], [1.58, 5.03, 19.47], [-1.83, 1.45, 7.51], [-0.28, 6.11, 7.15], [-0.24, 6.13, 9.44], [-1.79, 1.48, 9.69], [-1.84, 1.46, 11.9], [-0.3, 6.11, 11.69], [0.02, 6.27, 13.89], [-1.56, 1.6, 14.26], [-1.61, 1.59, 16.49], [-0.09, 6.28, 16.2], [0.02, 6.26, 18.45], [-1.34, 1.74, 18.72], [-4.38, 5.44, 31.34], [-4.45, 2.84, 30.88], [-3.22, 7.09, 30.05], [2.19, 6.38, 30.05], [0.95, 2.05, 29.16], [-2.45, 8.67, 28.42], [-3.22, 3.25, 28.41], [-1.33, 1.29, 27.55], [-4.79, 4.01, 26.71], [-0.91, 7.9, 26.71], [2.58, 5.18, 25.88], [-4.01, 5.59, 25.02], [-0.13, 1.67, 25.04], [-4.43, 2.94, 24.16], [-3.22, 7.17, 23.31], [2.11, 6.32, 23.38], [-5.02, 5.31, 22.42], [-2.46, 8.89, 21.78], [-3.19, 3.16, 21.69], [-1.39, 1.33, 20.84], [-1.17, 7.88, 20.16], [0.28, 7.0, 31.34], [0.21, 4.39, 30.88], [-1.67, 2.43, 30.05], [-2.47, 4.82, 30.05], [-0.6, 6.7, 29.16], [-0.9, 4.02, 28.42], [1.43, 4.8, 28.41], [-2.88, 5.94, 27.55], [-0.13, 5.56, 26.71], [0.64, 3.25, 26.71], [-2.07, 3.63, 25.88], [0.63, 7.12, 25.08], [-1.69, 6.36, 25.04], [0.29, 4.4, 24.17], [-1.69, 2.44, 23.44], [-2.4, 4.78, 23.38], [-0.53, 6.77, 22.62], [-0.75, 3.82, 21.78], [1.51, 4.83, 21.42], [-2.28, 5.36, 20.73], [-4.71, 4.36, 20.12]], "largest_force_eV_per_A": 0.041}, "notes_on_the_results": {"warnings": ["The joined cell has rearranged, moving an atom of Ni in ScNi₂ by 2.2 Å, and another search could end elsewhere.", "Alone, the slab of ScNi₂ has rearranged, moving an atom of Ni by 2.3 Å, much as in the joined cell. Its bare levels are that slab's, and the work is measured against it."]}, "run_times": ["structure search with the learned potential PET-MAD and D3 (102 atoms): 255 s on 16 vCPUs (AMD EPYC).", "r²SCAN+rVV10 relaxation of a slab in our DFT code, 8 runs (42 to 102 atoms): 35 to 451 s each on 16 vCPUs (AMD EPYC, Intel Xeon).", "r²SCAN+rVV10 single point of a slab in our DFT code, 7 runs (42 to 102 atoms): 34 to 549 s each on 16 vCPUs (AMD EPYC, Intel Xeon)."]}